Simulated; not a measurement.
{"formula": "ErCu4Au", "space_group": "F-43m", "property": "surface energy and work function", "of": {"face": "(1 1 0)", "terminations": ["2 Cu, with ErCu2Au at 1.24 Å beneath it as cut", "ErCu2Au, with 2 Cu at 1.24 Å beneath it as cut"]}, "method": {"name": "r²SCAN on a slab", "program": "our DFT code", "known_error": "In our r²SCAN tests, work functions were 0.2 eV too low on average and up to 0.7 (37 faces of 16 crystals), and five elements' mean surface energies within 21% of measurement; compounds' are untested."}, "notes": ["The surface stress is rough: in our test on one face of a metal, it went from 0.8 to 1.9 N/m with the mesh and the thickness.", "The cut breaks 20.1 Cu–Au (2.91 Å), 20.1 Er–Cu (2.91 Å), 17.2 Cu–Cu (2.47 to 2.50 Å) and 5.7 Er–Au (3.04 Å) bonds per nm², for the two new faces together.", "The slab's two sides differ, so its energy and stress are their means, and any pair of numbers is in the order of the terminations.", "The slab is bare and stoichiometric. A learned potential (PET-OMat) chose its cut and starting positions, from which r²SCAN relaxed it, with its middle held. A reconstruction may have been missed, and no other thickness was tried.", "The values leave out spin–orbit coupling.", "The remaining notes are on the crystal's structure and ground state.", "Er is calculated as trivalent, with its 4f electrons held in the core, so their moment and levels are left out. Its PAW file is pslibrary's, regenerated with an added f projector that was set by agreement with VASP.", "The ground state's values with spin–orbit coupling are our DFT code's without it, plus the changes that VASP finds in r²SCAN, since our DFT code can't add it with our PAW files that hold 4f electrons in the core."], "values": {"mean_surface_energy_J_per_m2": 1.68, "work_function_eV": [4.3, 3.53], "mean_tensile_surface_stress_averaged_over_directions_N_per_m": 1.3, "outer_atoms_move_out_from_slab_middle_A": [{"Cu": -0.11}, {"Er": -0.08, "Cu": -0.07, "Au": -0.25}]}, "structure": {"cell": {"a": 7.022}, "sites": [["Er", "4a", 0, 0, 0], ["Cu", "16e", 0.6243, 0.6243, 0.6243], ["Au", "4c", 0.25, 0.25, 0.25]], "relaxed_in": "r²SCAN", "starting_structure": "a calculated one from the Materials Project", "slab": {"atoms": 30, "thickness_A": 12.4, "surface_cell": {"a": 4.97, "b": 7.02, "gamma": 90.0}}}, "ground_state": {"method": "r²SCAN", "program": "our DFT code", "energy_above_hull_meV_per_atom": 0, "magnetic_order_without_4f_moments": "none"}, "notes_on_the_results": {"notes": ["Another cut of this face gives 1.69 J/m²."]}, "run_times": {"this_property": ["The learned potential PET-OMat, first guess at the structure, which DFT may not use (6 atoms): 10 s on 4 vCPUs (AMD EPYC).", "The learned potential PET-OMat, screening and relaxations of candidate slabs, 3 runs (at most 112 atoms): from 54 s (1 face) to 2.7 min (7 faces) on 16 vCPUs (AMD EPYC), summing to 4.6 min.", "Our DFT code, r²SCAN relaxation in a fixed cell, 7 runs (cell with vacuum): from 25 s (24 atoms, 64 k-points, 4 steps) to 1.7 min (48 atoms, 32 k-points, 4 steps) on 16 vCPUs (AMD EPYC), summing to 7.0 min.", "Our DFT code, r²SCAN single point, 9 runs: from 25 s (24 atoms, 121 k-points, cell with vacuum) to 1.7 min (30 atoms, 88 k-points, cell with vacuum) on 16 vCPUs, summing to 9.3 min.", "Our DFT code, r²SCAN single point, 3 runs (6 atoms): from 89 s (1,936 k-points) to 5.0 min (2,376 k-points) on 4 vCPUs (AMD EPYC), summing to 9.1 min.", "Together these used 6.2 vCPU-hours.", "These runs were for 7 cuts of its faces together."]}}